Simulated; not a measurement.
{"formula": "C17H14O4", "space_group": "P-1", "property": "orbital make-up of the electronic states", "method": {"name": "r²SCAN+rVV10, with Löwdin's projections of the states", "program": "our DFT code", "known_error": "In our tests on 61 crystals, our DFT code and VASP agreed within 0.05 eV on a centre and 1 point on a share nine times in ten, but another choice of orbitals often changes a share by 10 to 60% of itself, and typically moves a centre by 0.1 eV, or by 0.3 for an early metal's d and 0.7 for a metal's p."}, "notes": ["Our DFT code projects the states on free atoms' orbitals, made orthogonal by Löwdin's method, and our own script averages over energy, so counts and shares are approximate.", "A shell's centre is the mean energy of the middle 80% of its filled states, over all its element's atoms, and its marks are the means around their 10% and 90% points. Its count includes its share of the bonds, so a formally empty shell has one too.", "What a shell has below the lowest energy that is counted, as in the 2s bands of N, O and F, is left out, so its count can be short.", "Energies are from the valence-band top, and states are counted down to −12 eV. A shell may have gaps between its marks, so its centre is a mean and needn't be a level. Weight in a distant band can pull a mark far out, and the centre too.", "The shares of the highest filled and the lowest empty state are means over any states that are degenerate with them. Those within 0.3 eV can differ, since a flatter band nearby can outweigh that state.", "The rest of the states lies in shells that aren't named, such as most elements' outer s, or in no orbital, as between the atoms."], "caution": "The crystal's structure or ground state is in some doubt; see the notes after the results.", "structure": {"cell": {"a": 6.07, "b": 7.194, "c": 14.255, "alpha": 87.57, "beta": 88.35, "gamma": 79.55}, "sites": [["C", "2i", 0.0114, 0.0861, 0.2267], ["C", "2i", 0.0377, 0.2697, 0.1808], ["C", "2i", 0.0705, 0.6237, 0.097], ["C", "2i", 0.1351, 0.4103, 0.8655], ["C", "2i", 0.1507, 0.5851, 0.8253], ["C", "2i", 0.2082, 0.7827, 0.2927], ["C", "2i", 0.2134, 0.9623, 0.262], ["C", "2i", 0.2426, 0.3069, 0.1445], ["C", "2i", 0.2374, 0.4229, 0.5984], ["C", "2i", 0.2402, 0.9138, 0.5426], ["C", "2i", 0.2599, 0.4811, 0.1022], ["C", "2i", 0.2762, 0.8418, 0.0223], ["C", "2i", 0.2707, 0.6061, 0.5824], ["C", "2i", 0.358, 0.4602, 0.354], ["C", "2i", 0.3892, 0.6486, 0.3344], ["C", "2i", 0.4093, 0.2972, 0.6419], ["C", "2i", 0.4687, 0.6627, 0.6054], ["H", "2i", 0.0508, 0.7332, 0.2853], ["H", "2i", 0.0859, 0.3787, 0.5769], ["H", "2i", 0.1468, 1.0169, 0.5901], ["H", "2i", 0.2033, 0.4154, 0.3371], ["H", "2i", 0.2367, 0.9872, 0.9953], ["H", "2i", 0.2772, 0.2949, 0.8665], ["H", "2i", 0.2538, 0.9713, 0.4712], ["H", "2i", 0.3086, 0.6117, 0.7951], ["H", "2i", 0.3407, 0.7493, 0.9653], ["H", "2i", 0.3668, 0.0192, 0.264], ["H", "2i", 0.3926, 0.1991, 0.1494], ["H", "2i", 0.3989, 0.8287, 0.078], ["H", "2i", 0.4204, 0.5067, 0.0751], ["H", "2i", 0.3859, 0.1539, 0.6585], ["O", "2i", 0.0698, 0.798, 0.0587], ["O", "2i", 0.1287, 0.7532, 0.542], ["O", "2i", 0.1772, 0.9556, 0.7628], ["O", "2i", 0.46, 0.8478, 0.5781]], "relaxed_in": "r²SCAN+rVV10", "starting_structure": "a measured one from the Crystallography Open Database"}, "values": {"filled_shells": {"C 2p": {"electrons_per_atom": 2.7, "centre_eV": -5.53, "lower_mark_eV": -9.9, "upper_mark_eV": -1.5}, "H 1s": {"electrons_per_atom": 0.7, "centre_eV": -6.24, "lower_mark_eV": -10.0, "upper_mark_eV": -3.4}, "O 2p": {"electrons_per_atom": 4.3, "centre_eV": -4.86, "lower_mark_eV": -9.0, "upper_mark_eV": -0.9}}, "shares_within_0.3_eV_of_the_valence_band_top_percent": {"C 2p": 63, "O 2p": 31, "H 1s": 4, "the rest": 1}, "shares_within_0.3_eV_of_the_conduction_band_bottom_percent": {"C 2p": 79, "O 2p": 17, "H 1s": 1, "the rest": 3}, "shares_of_the_highest_filled_state_percent": {"C 2p": 61, "O 2p": 33, "H 1s": 4, "the rest": 1}, "shares_of_the_lowest_empty_state_percent": {"C 2p": 79, "O 2p": 17, "H 1s": 1, "the rest": 3}}, "ground_state": {"method": "r²SCAN+rVV10", "program": "our DFT code", "energy_above_hull_meV_per_atom": 249, "magnetic_order": "none"}, "notes_on_the_results": {"notes": ["The remaining notes are on the crystal's structure and ground state.", "Its volume ends 8% smaller than in the measured structure from which it began. The calculation leaves out thermal and zero-point expansion.", "In our tests on crystals of molecules, so narrow a gap in r²SCAN+rVV10 was typically 25 to 40% narrower than HSE06's, which may itself be too narrow."]}, "run_times": {"this_property": ["Our DFT code, r²SCAN+rVV10 single point with density of states (70 atoms, 60 k-points, 320-point k-mesh for the density of states): 3.7 min on 16 vCPUs (AMD EPYC)."]}}